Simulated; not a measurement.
{"formula": "Ca2MnAl2Si3O13", "space_group": "P2_1/m", "property": "Bader charges", "method": {"name": "r²SCAN+U (U = 1.7 eV on Mn), with Bader's analysis of the density", "program": "our DFT code", "known_error": "In our tests on over 100 crystals, our DFT code's and VASP's mean charges of an element differed by 0.01 e in the median, and by about 0.3 e at most, in perchlorates, where our DFT code's match a calculation with all the electrons."}, "notes": ["Sites are numbered by element in the order of the structure's list, and are given only where an element's atoms differ by 0.05 e or more.", "A Bader charge is not an oxidation state: in a salt it's usually smaller, and in an alloy it also counts how the atoms share the space.", "Our own script averages the atoms' charges, and gives any maximum of the density on a bond between two like atoms of a non-metal or metalloid to those atoms.", "The remaining notes are on the crystal's structure and ground state.", "In our tests on oxides, the gap in r²SCAN with a U missed measured ones by 0.5 eV on average, and was about as often too wide as too narrow.", "r²SCAN+U can choose the wrong magnetic order, or give one to a crystal that really has none."], "caution": "The crystal's structure or ground state is in some doubt; see the notes after the results.", "structure": {"cell": {"a": 8.878, "b": 5.729, "c": 10.078, "beta": 111.6}, "sites": [["Ca", "2e", 0.2203, 0.25, 0.5882], ["Ca", "2e", 0.5842, 0.25, 0.8381], ["Mn", "2a", 0, 0, 0], ["Al", "2d", 0.5, 0, 0.5], ["Al", "2e", 0.977, 0.25, 0.2807], ["Si", "2e", 0.3027, 0.25, 0.981], ["Si", "2e", 0.6014, 0.25, 0.2652], ["Si", "2e", 0.8668, 0.25, 0.675], ["O", "2e", 0.028, 0.25, 0.1269], ["O", "2e", 0.3114, 0.25, 0.8282], ["O", "2e", 0.3698, 0.25, 0.4458], ["O", "2e", 0.4936, 0.25, 0.0919], ["O", "2e", 0.6722, 0.25, 0.6167], ["O", "2e", 0.7885, 0.25, 0.2863], ["O", "2e", 0.9428, 0.25, 0.8587], ["O", "4f", 0.0591, 0.5158, 0.3697], ["O", "4f", 0.2182, 0.0187, 1.0203], ["O", "4f", 0.44, 0.5185, 0.6645]], "relaxed_in": "r²SCAN+U (U = 1.7 eV on Mn)", "starting_structure": "a calculated one from the Materials Project"}, "values": {"mean_charges_e": {"Ca": 1.64, "Mn": 2.08, "Al": 2.59, "Si": 3.32, "O": -1.58}, "charges_of_unlike_sites_e": {"O1": -1.27, "O2": -1.61, "O3": -1.63, "O4": -1.7, "O5": -1.68, "O6": -1.7, "O7": -1.36, "O8": -1.68, "O9": -1.44, "O10": -1.66}, "mean_basin_volumes_Å3": {"Ca": 12.0, "Mn": 6.6, "Al": 3.4, "Si": 2.8, "O": 14.8}}, "ground_state": {"method": "r²SCAN+U", "program": "our DFT code", "energy_above_hull_meV_per_atom": 67, "magnetic_order": "ferromagnetic", "kind_of_order_is_decided_in_this_method": false}, "notes_on_the_results": {"notes": ["The remaining notes are on the crystal's structure and ground state.", "The crystal's relaxation moved far from the starting structure.", "The magnetic order is undecided, since the lowest states are too close to rank with confidence."]}, "run_times": {"this_property": ["Our DFT code, r²SCAN+U single point with Bader charges (42 atoms, 96 k-points, spin-polarised): 1.8 min on 16 vCPUs (Intel Xeon)."]}}